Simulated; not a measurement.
{"formula": "CuMg2GaS4", "space_group": "I-42m", "property": "point defect", "of": {"defect": "Mg vacancy"}, "method": {"name": "HSE06 supercell at one k-point, with the atoms held where r²SCAN left them after a search in PBEsol, and corrected for its size", "program": "VASP 6.6.1, with our DFT code for the band gap and the permittivities, our DFT code for the search for higher spins, and pydefect 0.10.1 for the correction", "known_error": "This sort of defect wasn't checked systematically, but donors' levels deeper than 0.1 eV were 0.3 eV from measured ones on average, and anion vacancies' 0.5 eV."}, "notes": ["Charges from +4 to −2 were calculated, in a supercell of 48 atoms whose images lie 10.3 Å apart. There, at one mean-value k-point, away from Γ, VASP relaxed 35 defect structures with PBEsol, and then, with r²SCAN, the best at each charge that the defect held. A relaxation stops, often at its first step in the second functional, once it is predicted to gain under 4 meV more in the first or 8 meV in the second, and that gain is counted. One that runs out of steps may have up to 50 meV left. The size correction (after Kumagai and Oba) uses a static permittivity of 7.5 to 7.7 by axis.", "At a charge of 0 or above, the vacancy's holes can bond the anions around it in many ways. So further starting structures brought those anions together, or moved one towards the empty site. The most promising new structures, if any, were also relaxed in r²SCAN, and count where it finds them clearly lower. A still lower one isn't ruled out.", "The remaining notes are on the crystal's structure and ground state.", "r²SCAN puts Cu's and Ag's filled d levels too high, so such a compound's gap is typically 0.6 to 1.1 eV too narrow, and can close."], "caution": "Some of these results are doubtful; see the notes after them.", "structure": {"cell": {"a": 5.494, "c": 10.919}, "sites": [["Cu", "2a", 0, 0, 0], ["Mg", "4d", 0, 0.5, 0.25], ["Ga", "2b", 0, 0, 0.5], ["S", "8i", 0.2464, 0.2464, 0.384]], "relaxed_in": "r²SCAN", "starting_structure": "a calculated one, made by putting other elements into a structure from the Materials Project or the Crystallography Open Database and relaxing it with the learned potential PET-OMat"}, "values": {"host_band_gap_eV": 2.96, "stable_charges": null, "transition_levels": [{"charges": "+2/0", "above_valence_band_eV": null, "below_conduction_band_eV": null}, {"charges": "0/-1", "above_valence_band_eV": 0.58, "below_conduction_band_eV": 2.38}, {"charges": "-1/-2", "above_valence_band_eV": null, "below_conduction_band_eV": null}]}, "ground_state": {"method": "r²SCAN", "program": "our DFT code", "energy_above_hull_meV_per_atom": 38, "magnetic_order": "none"}, "notes_on_the_results": {"notes": ["VASP then ran HSE06 on eight of the defect's structures and on the perfect cell, with the atoms held. Those are the states that were stable in r²SCAN or might become so, and the hybrid hasn't tested any other charge. The valence-band top is the perfect cell's highest level, moved by r²SCAN's step from its k-point to the true top, and the gap of 3.0 eV is HSE06's by our DFT code.", "A hybrid can put a charge's structures and spins in another order than r²SCAN does, and tends to favour bonds between anions. So any other one that r²SCAN had relaxed was to be repeated too, if by r²SCAN's differences of energy it would come within 0.2 eV of being stable in HSE06, within 0.5 eV at a charge that HSE06 hadn't yet run, or within 0.8 eV where it has more such bonds than r²SCAN's choice. That added one run, at a charge of 0, but that changes none of the stable states.", "The level (0/−1) lies 0.58 eV above the valence-band top and 2.38 eV below the conduction-band bottom.", "At a charge of −2, its 4 nearest S (at first 2.43 Å away) move about 0.1 Å inwards. At a charge of −1, with one unpaired electron and 71% of the atoms' spin on one Cu and one S, its 4 nearest S (at first 2.43 Å away) move about 0.1 Å inwards. At a charge of 0, with two unpaired electrons and 77% of the atoms' spin on four Cu and three S, its 4 nearest S (at first 2.43 Å away) move about 0.1 Å inwards. At a charge of +2, one S atom nearby moves 2.2 Å, into the empty site, and then has 2 S at 2.13 to 2.17 Å.", "Where a closed shell's last filled and first empty orbitals lay close in energy and were at least partly localised, our DFT code relaxed it in r²SCAN both without spin and as a triplet. For the charge of +2, where they lay 0.87 eV apart, the triplet lies 0.39 eV higher than the closed shell. Our DFT code then ran HSE06 on both spins, each held at its own structure in r²SCAN. In HSE06 the triplet at +2 is 0.72 eV higher than the closed shell. No state with opposed spins and no net moment was sought.", "Each charge's spin was chosen at a k-point that splits degenerate levels, and in PBEsol unless another came close there or a triplet was run as above, so a higher one may be the true one. Only the nearest neighbours are listed, so longer bonds may be left out.", "HSE06 often makes so wide a gap too narrow, by a few tenths of an eV or, in the widest, by over 2 eV, so levels may lie further from one edge or both than is given, and one just inside the true gap may be missed.", "Separate calculations, on this crystal or similar ones, suggest that, at a charge of +4, +1 or −2, the vacancy may have a lower structure than this search found, in which an atom of another element has left its own site for the empty one. So the values that this is estimated to change most aren't given, and others may be off by some tenths of an eV. The other values and notes are for the structures that were found, which may persist behind a barrier that wasn't calculated."]}, "run_times": {"this_property": ["Our DFT code, r²SCAN single point (8 atoms, 75 k-points): 9 s on 4 vCPUs (Intel Xeon Platinum 8124M).", "Our DFT code, HSE06 single point with band energies (8 atoms, 75 k-points, bands at 2 k-points): 36 s on 16 vCPUs (AMD EPYC).", "Our DFT code, r²SCAN single point with band energies (8 atoms, 147 k-points, bands at 4 k-points): 6 s on 4 vCPUs (Intel Xeon 6975P-C).", "Our DFT code, r²SCAN DFPT Γ-point phonons, permittivity and Born charges with their ground state (8 atoms, 5×5×5 k-mesh, further k-points of its own for the field's response): 28 s on 16 vCPUs (AMD EPYC).", "pydefect, finite-size charge corrections, 49 runs: 1 to 3 s each on 4 vCPUs, summing to 1.9 min.", "Our DFT code, r²SCAN relaxation of a supercell's atoms, to compare its spins, 2 runs (47 atoms, 1 k-point): 42 s (2 steps) and 2.8 min (spin-polarised, 6 steps) on 4 vCPUs (Intel Xeon).", "Our DFT code, HSE06 single point of a supercell, to compare its spins, 2 runs (47 atoms, 1 k-point): 38 s and 89 s (spin-polarised) on 4 vCPUs (Intel Xeon).", "Its runs, timed or not, include those on the perfect crystal, and the semilocal search for the defect's structures."]}}